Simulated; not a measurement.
{"formula": "LiCe2MnS5", "space_group": "Cmc2_1", "property": "magnetic ground state among collinear orders", "method": {"name": "r²SCAN", "program": "dft", "known_error": "On compounds of Ce, Yb and the actinides in our tests, it told rightly whether a magnet has a net moment or is an antiferromagnet in 29 of 41, and gave moments to 30 of 43 that have no magnetic order. Its competing phases and elements may have used any of our builds. Put on one zero, their energies agreed within 0.13 meV per atom in nine of ten, but about one magnetic run in fifty ended in another state."}, "notes": ["The moments are spins alone, and a site's is that within a sphere whose radius is about 0.4 of its atom's shortest bond.", "A label such as Ce1 counts that element's sites, in the structure's order.", "r²SCAN leaves the 4f electron of trivalent Ce at the Fermi level, which can make an insulator a metal. A partly filled 4f shell has several states in r²SCAN, and a calculation can end in one that is up to 0.1 eV per atom above the lowest.", "Plain r²SCAN's moments in the antiferromagnetic metals that we tested were about right where the measured ones are large, but 1 to 2 μB too high where those are about 2 μB or less. Plain r²SCAN also gives moments, small or large, to many metals that have no magnetic order.", "Without a U, r²SCAN can turn an insulating sulfide or selenide with moments into a metal, as r²SCAN did GaV₄S₈ in our tests, though most such metals had no gap in HSE06 either.", "The moment on Ce is the spin alone, without the orbital moment, which opposes the spin and is usually larger."], "caution": "Some of these results are doubtful; see the notes after them.", "values": {"magnetic_order": "antiferromagnetic", "kind_of_order_is_decided_in_this_method": true, "net_moment_μB_per_formula_unit": 0.0, "site_moments_μB": {"Ce1": [0.93, -0.93], "Ce2": [0.89, -0.89], "Mn": [3.61, -3.61], "S5": [0.05, -0.05]}, "list_of_orders_from_another_structure_or_filling": [{"order": "the ground state's order (spins opposed in all of the Mn–Mn pairs at 3.96 Å, all at 6.25 Å, all of the Ce1–Ce2 pairs at 4.18 Å and all of the Ce2–Mn pairs at 5.27 Å)", "energy_meV_per_magnetic_atom": -56}, {"order": "spins opposed in all of the Mn–Mn pairs at 3.96 Å, all at 6.25 Å, none of the Ce1–Ce2 pairs at 4.18 Å and none of the Ce2–Mn pairs at 5.27 Å", "energy_meV_per_magnetic_atom": -56}, {"order": "spins opposed in all of the Mn–Mn pairs at 3.96 Å, all at 6.25 Å, all of the Ce1–Ce2 pairs at 4.18 Å and none of the Ce2–Mn pairs at 5.27 Å", "energy_meV_per_magnetic_atom": -54}, {"order": "parallel spins", "energy_meV_per_magnetic_atom": 0}, {"order": "Ce opposed to Mn (spins opposed in none of the Mn–Mn pairs at 3.96 Å, none at 6.25 Å, none of the Ce1–Ce2 pairs at 4.18 Å and all of the Ce2–Mn pairs at 5.27 Å)", "energy_meV_per_magnetic_atom": 0.0}]}, "structure": {"cell": {"a": 3.99, "b": 16.915, "c": 10.8}, "sites": [["Li", "4a", 0, 0.221, 0], ["Ce", "4a", 0, 0.1128, 0.305], ["Ce", "4a", 0, 0.1253, 0.688], ["Mn", "4a", 0, 0.4096, 0.4859], ["S", "4a", 0, 0.032, 0.0583], ["S", "4a", 0, 0.2986, 0.3445], ["S", "4a", 0, 0.3133, 0.6498], ["S", "4a", 0, 0.3582, 1.0003], ["S", "4a", 0, 0.4825, 0.2984]], "relaxed_in": "r²SCAN", "starting_structure": "a calculated one from the Alexandria database"}, "ground_state": {"method": "r²SCAN", "program": "dft", "energy_above_hull_meV_per_atom": 2}, "notes_on_the_results": {"notes": ["By their coarse meshes of k-points, the list's energies can be several meV off.", "Mn spins are opposed in all of the Mn–Mn pairs at 3.99 Å. Ce spins are opposed in all of the Ce1–Ce1 pairs at 3.99 Å and in all of the Ce2–Ce2 pairs at 3.99 Å.", "This is the lowest state found from 36 collinear starts. The list's distances and energies, per Ce or Mn atom, are from rougher runs with fewer k-points, on the structure to which parallel spins first relaxed. With the two compared states relaxed and with the full k-points, this state lies 7.2 meV per Ce or Mn atom below parallel spins. The list leaves out further states, from −54 up.", "Parallel spins gain 57 meV per Ce or Mn atom by a distortion that changes the crystal's symmetry, to which an opposed order led, and the comparison allows for that. Much of that gain may come from another filling of the f orbitals, and not from the atoms' moves.", "In its magnetic order, a distortion shifts atoms by up to 0.02 Å, which is averaged out in the structure that is given. Before that averaging, Ce2 has 8 S at 2.85 to 3.21 Å.", "The list is from before parallel spins gained 57 meV per Ce or Mn atom, so its differences hold much of that gain, and aren't couplings of the spins."]}}